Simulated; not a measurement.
{"film": "hydrogenated amorphous silicon carbonitride (SiCN:H) with 39% H", "guest": "Bi", "method": "Plane-wave PAW DFT in our DFT code, at Γ, in fixed periodic cells with one added atom of the guest. Many starts were proposed by a learned potential, and r²SCAN found every structure here, with a cutoff of 330 eV, coarse grids and a held total spin. Energies are single points at those structures, with a free spin and the program's search for lower electronic states, in r²SCAN, r²SCAN+rVV10 and PBEsol at 570 eV, and in HSE06 and DD-PBE0 at 510 eV. (The cutoffs are smooth, and the program's warnings quote their upper ends, 10% higher.) Another method may prefer another site, spin or path than r²SCAN's. DD-PBE0 is PBE0 with 1/ε∞ of exact exchange, here 0.3. A full shell with a wide gap was tested for a magnetic state only in r²SCAN. There is no spin–orbit coupling, and no thermal or zero-point term. A cell's highest filled and lowest empty Kohn–Sham levels are given where they lie at the guest, shifted for its images, which can put them outside the gap.", "cells": "The film is modelled by 5 periodic cells, with no surface, which were chosen from 12 for a low energy and a wide gap. Each was built from chosen groups, with no dangling bond, by Wooten, Winer and Weaire's bond switching on our own rough springs, at a chosen 1.9 g/cm³, so its chemistry is assumed, and a deposited film has more defects. The learned potential PET-MAD-S 1.6 then relaxed each, with or without a brief anneal, and kept whichever of 50 or more local disturbances lowered it, and r²SCAN+rVV10 relaxed it to zero stress. This record uses 4 of them.", "check_against_measurements": "We found no measured energy of solution or charge level to check these against. Ten ions' bonds in silica, two silicate glasses and As₂Se₃ were a mean of 3.7% from those in X-ray absorption, and mostly too long, which missed our mark of 3%. The measured ions have compensating charges nearby, which these lack, and six are in a glass of another composition.", "known_errors": "Cells scatter by a median 0.14 eV, and in 10 trials another seed's first search moved the stablest energy by a mean of 0.15 eV (each about 6% of a typical one), and at worst by 0.65 eV. In cells four times as large, 9 energies at charge +1 moved by a mean of 0.02 eV (about 1%), 16 at +2 by 0.10 eV (2%), and 10 at higher charges by 0.25 eV (5%), and at worst by 0.53 eV. About a tenth of charged sites have a potential that is centred away from the guest, and can be further off. VASP's r²SCAN, at the same structures, differed from 21 energies of solution by a mean of 0.04 eV (1.5%). A search twice as hard found a site over 0.1 eV lower for 16 of 81 charges, and ended that much higher for 3. Real films have rarer and deeper sites, and other defects, than a few small cells do, and their density may differ.", "film_alone": {"atoms_in_a_cell": {"Si": 36, "N": 22, "C": 28, "H": 54}, "density_g_per_cm3": 1.89, "r²SCAN_permittivity_at_Γ_as_a_median_of_three_cells": {"static": 4.92, "optical": 3.31}, "gap_at_Γ_eV": {"r²SCAN": 4.04, "r²SCAN+rVV10": 3.95, "PBEsol": 3.52, "HSE06": 4.76, "DD-PBE0": 5.89}}, "definitions": "An energy of solution is that of moving one atom from its own crystal (rhombohedral Bi, relaxed in each semilocal method on a dense mesh), or from the vacuum, to the lowest site found in a cell. Any electrons go to or from the middle of that method's gap. A real contact sets another Fermi level, and each eV higher adds the charge × 1 eV, so a negative energy needn't mean that the metal dissolves. A charge is the whole cell's, and needn't be the guest's oxidation state. Its images are corrected by Kumagai and Oba's scheme. Charges from −1 to +3 were tried. A learned potential relaxed over 100 starts in a cell, in its voids and its bonds, and at each charge r²SCAN relaxed the lowest few and some others. The guest replaces no atom, so a slow reaction with the film could end lower. A charge has values only if r²SCAN leaves no loose electron, hole or spin in the film in at least half of the cells, though the film's own bonds may take up or give a pair of electrons. A level under 0 or over the gap lies in a band. Two of the film's atoms count as bonded up to 0.33 Å over their covalent radii's sum, unless both are Si, Ge, B or P and they share two or more N, O or C neighbours. A bond is listed as broken or made only if their distance also changes by over 0.5 Å, and a metal's contacts with metals, Si or Ge aren't listed.", "stablest_charge_at_mid-gap": {"r²SCAN": "0", "r²SCAN+rVV10": "0", "PBEsol": "0", "HSE06": "0", "DD-PBE0": "0"}, "its_mean_energy_of_solution_eV": {"from_its_crystal": {"r²SCAN": 1.67, "r²SCAN+rVV10": 1.52, "PBEsol": 1.73}, "from_the_free_atom": {"r²SCAN": -0.61, "r²SCAN+rVV10": -1.03, "PBEsol": -1.17, "HSE06": -0.5, "DD-PBE0": -0.5}}, "references'_moments_μB": {"the_free_atom": 3.0}, "mean_charge_levels_over_the_valence_edge_eV": {"r²SCAN": {"+3/+2": -0.44, "+2/+1": 0.16, "+1/0": 1.0, "0/−1": 2.3}, "r²SCAN+rVV10": {"+3/+2": -0.44, "+2/+1": 0.21, "+1/0": 0.99, "0/−1": 2.28}, "PBEsol": {"+3/+2": -0.38, "+2/+1": 0.12, "+1/0": 0.95, "0/−1": 1.97}, "HSE06": {"+3/+2": 0.11, "+2/+1": 0.65, "+1/0": 1.55, "0/−1": 2.84}, "DD-PBE0": {"+3/+2": 0.67, "+2/+1": 1.24, "+1/0": 2.13, "0/−1": 3.47}}, "methods_agree_on": {"the_stablest_charge": true, "the_sign_from_its_crystal": true, "the_sign_from_the_free_atom": true}, "by_charge": {"−1": {"mean_from_its_crystal_eV": {"r²SCAN": 1.95, "r²SCAN+rVV10": 1.82, "PBEsol": 1.94}, "mean_from_the_free_atom_eV": {"r²SCAN": -0.33, "r²SCAN+rVV10": -0.73, "PBEsol": -0.96, "HSE06": -0.04, "DD-PBE0": 0.02}, "r²SCAN_lowest_sites": {"cell 1": {"from_its_crystal_eV": 2.08, "charge_correction_in_that_eV": 0.38, "film's_bonds_changed": {"broken": {"Si–C": 1}}, "neighbours_Å": "C 2.35, Si 2.53", "guest's_Bader_charge_e": -0.13, "cell's_moment_μB": 0, "highest_filled_level": {"over_the_film's_valence_edge_eV": 2.77, "share_on_the_guest": 0.52}, "atoms_within_3.6_Å_of_the_guest_xyz": "C -0.11 2.01 -1.20; Si -1.23 1.63 1.49; H 1.59 -0.30 -2.09; H -1.15 2.27 -1.02; H -2.64 -1.40 -0.99; H 3.16 -0.48 -0.03; H -2.08 -2.44 0.29; Si 0.01 1.38 -2.91; H 1.73 0.76 2.61; H -2.02 -0.34 2.49; C 1.58 0.39 -2.94; N -2.02 0.65 2.69; H -1.17 0.55 -3.26; Si 0.89 3.42 -0.55"}, "cell 2": {"from_its_crystal_eV": 2.41, "charge_correction_in_that_eV": 0.36, "film's_bonds_changed": {"broken": {"Si–C": 1}}, "neighbours_Å": "C 2.30, Si 2.59", "guest's_Bader_charge_e": -0.04, "cell's_moment_μB": 0, "highest_filled_level": {"over_the_film's_valence_edge_eV": 2.78, "share_on_the_guest": 0.49}, "atoms_within_3.6_Å_of_the_guest_xyz": "C -0.99 -1.69 1.22; Si 0.18 -2.18 -1.38; H -1.20 -1.29 2.22; H 0.40 1.80 -2.27; H 1.50 2.65 0.65; Si -2.60 -1.77 0.32; H -2.10 0.26 -2.45; H -3.25 -0.44 0.17; H 1.90 0.69 2.64; N 3.06 0.27 -1.32; H 1.34 -0.93 3.03; H -2.41 2.46 -0.94; N 1.30 2.18 -2.53"}, "cell 3": {"from_its_crystal_eV": 2.2, "charge_correction_in_that_eV": 0.36, "film's_bonds_changed": {"broken": {"Si–C": 1}}, "neighbours_Å": "C 2.30, Si 2.54", "guest's_Bader_charge_e": -0.06, "cell's_moment_μB": 0, "highest_filled_level": {"over_the_film's_valence_edge_eV": 2.61, "share_on_the_guest": 0.49}, "atoms_within_3.6_Å_of_the_guest_xyz": "C 0.90 0.66 2.01; Si -2.05 1.49 -0.17; H 1.78 -1.80 0.30; H -0.55 1.36 -2.30; H -0.27 -2.48 1.20; H 1.87 1.09 1.77; H 1.04 -0.25 2.59; H 0.01 -2.25 -1.82; H -2.52 1.01 -1.49; H -2.42 -2.38 0.07; Si -0.19 1.82 2.91; C 2.59 -2.13 0.95; H 2.56 -1.54 1.86; H 2.01 1.94 -2.25"}, "cell 4": {"from_its_crystal_eV": 1.12, "charge_correction_in_that_eV": 0.35, "film's_bonds_changed": {"broken": {"Si–C": 2}}, "neighbours_Å": "C 2.28, Si 2.67, Si 2.77", "guest's_Bader_charge_e": 0.24, "cell's_moment_μB": 0, "highest_filled_level": {"over_the_film's_valence_edge_eV": 2.19, "share_on_the_guest": 0.13}, "lowest_empty_level": {"over_the_film's_valence_edge_eV": 4.46, "share_on_the_guest": 0.22}, "atoms_within_3.6_Å_of_the_guest_xyz": "C 1.44 -0.40 1.72; Si 2.22 0.72 -1.31; Si -1.24 2.47 -0.04; H 0.34 -2.13 -1.74; H 0.90 -0.93 2.50; H 2.03 -2.44 0.08; C 1.41 1.75 -2.49; Si 2.74 -1.63 1.11; H -2.60 1.37 -1.80; Si 2.23 1.08 2.50; C -2.92 1.84 -0.85"}}}, "0": {"mean_from_its_crystal_eV": {"r²SCAN": 1.67, "r²SCAN+rVV10": 1.52, "PBEsol": 1.73}, "mean_from_the_free_atom_eV": {"r²SCAN": -0.61, "r²SCAN+rVV10": -1.03, "PBEsol": -1.17, "HSE06": -0.5, "DD-PBE0": -0.5}, "r²SCAN_lowest_sites": {"cell 1": {"from_its_crystal_eV": 1.78, "film's_bonds_changed": {"broken": {"Si–C": 1}}, "neighbours_Å": "C 2.30, Si 2.60", "guest's_Bader_charge_e": 0.31, "cell's_moment_μB": 1.0, "guest's_Hirshfeld_moment_μB": 0.72, "highest_filled_level": {"over_the_film's_valence_edge_eV": 0.52, "share_on_the_guest": 0.54}, "lowest_empty_level": {"over_the_film's_valence_edge_eV": 2.02, "share_on_the_guest": 0.52}, "atoms_within_3.6_Å_of_the_guest_xyz": "C -0.19 1.90 -1.28; Si -1.35 1.66 1.47; H 1.56 -0.39 -2.17; H -1.22 2.16 -1.09; H 1.57 0.72 2.51; H -2.72 -1.26 -0.94; H -2.13 -2.31 0.36; H 3.13 -0.58 -0.12; H -1.79 -0.31 2.69; Si -0.03 1.28 -3.01; C 1.55 0.31 -3.01; N -2.18 0.61 2.55; Si 0.81 3.34 -0.63; C 2.11 2.72 0.74; H -1.21 0.42 -3.32; N -0.21 2.65 2.41"}, "cell 2": {"from_its_crystal_eV": 1.86, "film's_bonds_changed": {"broken": {"Si–C": 1}}, "neighbours_Å": "C 2.27, Si 2.71", "guest's_Bader_charge_e": 0.31, "cell's_moment_μB": 1.0, "guest's_Hirshfeld_moment_μB": 0.73, "highest_filled_level": {"over_the_film's_valence_edge_eV": 0.86, "share_on_the_guest": 0.57}, "lowest_empty_level": {"over_the_film's_valence_edge_eV": 2.34, "share_on_the_guest": 0.55}, "atoms_within_3.6_Å_of_the_guest_xyz": "C -0.80 -0.19 -2.12; Si 0.19 -2.68 -0.33; H -0.85 0.81 -2.57; H -2.56 -1.26 0.50; H 2.17 0.03 2.08; H 2.47 1.56 1.24; Si -2.54 -0.89 -1.90; Si 0.21 -1.46 -2.99; N 0.37 -2.16 2.60; N 1.74 -2.89 0.43; C 2.94 0.67 1.65; C -3.06 -1.79 -0.31"}, "cell 3": {"from_its_crystal_eV": 2.05, "film's_bonds_changed": {"broken": {"Si–C": 1}}, "neighbours_Å": "C 2.26, Si 2.63", "guest's_Bader_charge_e": 0.38, "cell's_moment_μB": 1.0, "guest's_Hirshfeld_moment_μB": 0.71, "highest_filled_level": {"over_the_film's_valence_edge_eV": 0.45, "share_on_the_guest": 0.54}, "lowest_empty_level": {"over_the_film's_valence_edge_eV": 1.94, "share_on_the_guest": 0.51}, "atoms_within_3.6_Å_of_the_guest_xyz": "C 0.78 0.55 2.05; H 1.67 -1.98 0.25; Si -2.22 1.40 -0.18; H 1.79 0.93 1.86; H 0.87 -0.39 2.59; H -0.63 1.08 -2.57; H -0.35 -2.60 1.19; H -0.14 -2.39 -1.83; H -2.62 0.85 -1.49; H 1.81 1.67 -2.23; Si -0.32 1.73 2.94; H 2.40 -1.72 1.85; H -2.50 -2.43 0.10; C 2.46 -2.30 0.93; N -0.61 2.05 -2.84"}, "cell 4": {"from_its_crystal_eV": 0.98, "film's_bonds_changed": {"broken": {"Si–C": 1}}, "neighbours_Å": "C 2.34, Si 2.61", "guest's_Bader_charge_e": 0.39, "cell's_moment_μB": 1.0, "guest's_Hirshfeld_moment_μB": 0.64, "highest_filled_level": {"over_the_film's_valence_edge_eV": 1.11, "share_on_the_guest": 0.42}, "lowest_empty_level": {"over_the_film's_valence_edge_eV": 2.4, "share_on_the_guest": 0.44}, "atoms_within_3.6_Å_of_the_guest_xyz": "C 1.88 1.14 -0.79; H -2.16 1.27 -0.67; Si -0.77 2.23 1.11; H 1.39 -0.81 2.23; H 1.12 -2.58 -0.38; C -2.44 1.68 0.31; H -0.36 0.75 -2.91; H 0.43 -2.27 -1.96; Si 3.00 0.25 0.41; C 2.42 -0.44 2.18; C 1.29 -2.73 -1.45; H -2.90 -1.52 -1.08; Si 2.07 0.93 -2.68; Si 1.71 3.01 -0.60"}}}, "+1": {"mean_from_its_crystal_eV": {"r²SCAN": 2.68, "r²SCAN+rVV10": 2.5, "PBEsol": 2.54}, "mean_from_the_free_atom_eV": {"r²SCAN": 0.4, "r²SCAN+rVV10": -0.05, "PBEsol": -0.36, "HSE06": 0.33, "DD-PBE0": 0.31}, "r²SCAN_lowest_sites": {"cell 1": {"from_its_crystal_eV": 2.86, "charge_correction_in_that_eV": 0.3, "film's_bonds_changed": {"broken": {"Si–C": 2}}, "neighbours_Å": "C 2.31, C 2.32, Si 2.62", "guest's_Bader_charge_e": 0.69, "cell's_moment_μB": 0, "lowest_empty_level": {"over_the_film's_valence_edge_eV": 1.52, "share_on_the_guest": 0.11}, "atoms_within_3.6_Å_of_the_guest_xyz": "C -0.84 1.35 -1.68; C 1.53 1.57 0.77; Si -1.80 1.37 1.32; H -1.88 1.29 -1.36; H 1.10 -1.11 -2.30; H 1.16 2.51 0.34; H 0.57 0.18 2.80; H 2.73 -1.25 -0.28; Si 0.87 1.61 2.53; Si 3.12 1.20 -0.14; C 1.05 -0.43 -3.15; Si -0.56 0.48 -3.28; H -2.12 -0.64 2.53; N -0.70 2.39 2.27; Si -0.36 3.08 -1.57; N -2.59 0.24 2.35"}, "cell 2": {"from_its_crystal_eV": 3.21, "charge_correction_in_that_eV": 0.28, "film's_bonds_changed": {"broken": {"Si–H": 1}}, "neighbours_Å": "H 1.79, N 2.31, Si 2.64", "guest's_Bader_charge_e": 0.82, "cell's_moment_μB": 0, "lowest_empty_level": {"over_the_film's_valence_edge_eV": 1.98, "share_on_the_guest": 0.36}, "atoms_within_3.6_Å_of_the_guest_xyz": "H -0.63 -0.51 -1.59; N -0.38 2.28 -0.03; Si -2.31 -0.26 1.25; H 1.25 -0.38 2.38; H -0.82 2.46 0.88; H 2.74 -1.22 -0.03; N 1.43 2.09 -1.82; H 3.01 0.20 -1.02; Si 1.35 2.88 -0.25; H -0.88 -1.55 2.73; H -2.05 -2.52 0.33; H -0.43 1.50 2.94; H -1.35 0.79 -2.97; H -2.75 0.50 -1.93; C 3.38 -0.35 -0.16; Si -1.64 2.65 -1.36; C -2.89 -1.82 0.35; C -1.69 -0.83 2.94; C 2.25 -0.09 2.70; C -2.20 1.27 -2.47; H -3.14 -1.57 -0.69"}, "cell 3": {"from_its_crystal_eV": 2.92, "charge_correction_in_that_eV": 0.26, "film's_bonds_changed": {"broken": {"Si–C": 2, "Si–H": 1}, "made": {"Si–H": 1, "Si–N": 1}}, "neighbours_Å": "C 2.29, C 2.38, Si 2.60", "guest's_Bader_charge_e": 0.73, "cell's_moment_μB": 0, "atoms_within_3.6_Å_of_the_guest_xyz": "C -1.56 -1.10 -1.25; C -1.17 2.02 0.44; Si -1.13 -0.95 2.14; H 1.71 1.18 1.78; H -1.01 -1.39 -2.15; H -1.79 -2.03 -0.72; Si -1.54 2.51 -1.35; N -0.18 2.21 -2.39; C 1.78 2.25 1.56; H 0.84 -2.88 -1.35; H 1.46 -2.96 0.31; Si 0.08 3.06 1.48; H -0.62 -2.32 2.42; Si -3.11 -0.18 -1.65"}, "cell 4": {"from_its_crystal_eV": 1.74, "charge_correction_in_that_eV": 0.28, "film's_bonds_changed": {"broken": {"Si–C": 1}}, "neighbours_Å": "C 2.35, Si 2.62", "guest's_Bader_charge_e": 0.7, "cell's_moment_μB": 0, "atoms_within_3.6_Å_of_the_guest_xyz": "C 1.56 1.07 -1.41; H 1.26 -1.14 1.78; Si -1.00 2.35 0.57; C 2.12 -0.51 1.50; H -2.20 1.18 -1.31; Si 2.83 0.20 -0.35; H 0.93 -2.64 -1.00; C -2.53 1.57 -0.33; H 0.18 -2.27 -2.55; Si 1.46 2.97 -1.25; H -1.37 2.65 1.97"}}}, "+2": {"mean_from_its_crystal_eV": {"r²SCAN": 4.54, "r²SCAN+rVV10": 4.27, "PBEsol": 4.18}, "mean_from_the_free_atom_eV": {"r²SCAN": 2.26, "r²SCAN+rVV10": 1.72, "PBEsol": 1.28, "HSE06": 2.05, "DD-PBE0": 2.02}, "r²SCAN_lowest_sites": {"cell 1": {"from_its_crystal_eV": 4.68, "charge_correction_in_that_eV": 0.94, "film's_bonds_changed": {"broken": {"Si–C": 1}, "made": {"Si–N": 1}}, "neighbours_Å": "C 2.29, N 2.31", "guest's_Bader_charge_e": 1.0, "cell's_moment_μB": 1.0, "guest's_Hirshfeld_moment_μB": 0.68, "highest_filled_level": {"over_the_film's_valence_edge_eV": -0.73, "share_on_the_guest": 0.52}, "lowest_empty_level": {"over_the_film's_valence_edge_eV": 0.74, "share_on_the_guest": 0.55}, "atoms_within_3.6_Å_of_the_guest_xyz": "C -0.98 -1.81 1.00; N 1.65 -1.54 0.52; H 2.35 1.25 -0.56; H -0.90 1.53 -2.20; H -1.91 -1.57 1.50; Si 0.59 -2.18 1.88; C -1.67 0.89 -2.62; H 1.27 1.74 2.41; N -1.70 -2.07 -1.84; Si -1.29 -2.99 -0.42; H -2.53 0.89 -1.93; C 2.53 2.15 0.02; H 1.75 2.87 -0.22; Si -1.23 -0.89 -3.05; N 2.37 0.41 -2.43; H 1.32 -0.23 3.20; Si 1.80 -2.95 -0.70"}, "cell 2": {"from_its_crystal_eV": 4.73, "charge_correction_in_that_eV": 1.09, "film's_bonds_changed": {"broken": {"Si–C": 1}, "made": {"Si–N": 1}}, "neighbours_Å": "H 2.36, C 2.46, N 2.48", "guest's_Bader_charge_e": 1.03, "cell's_moment_μB": 1.0, "guest's_Hirshfeld_moment_μB": 0.62, "highest_filled_level": {"over_the_film's_valence_edge_eV": -0.46, "share_on_the_guest": 0.42}, "lowest_empty_level": {"over_the_film's_valence_edge_eV": 0.86, "share_on_the_guest": 0.43}, "atoms_within_3.6_Å_of_the_guest_xyz": "H 0.44 2.12 0.95; C -2.03 1.30 0.49; N -0.51 -1.01 -2.21; H -0.73 -1.67 1.73; H 0.76 2.11 -1.63; Si -0.97 2.33 1.52; H 2.04 -0.55 2.13; Si -1.68 -2.23 -1.44; H 2.00 -2.29 -0.90; N -2.84 -1.42 -0.41; N 1.42 -0.26 2.89; N 2.21 -1.67 -1.67; C 0.75 1.71 -2.65; Si -0.76 0.65 -3.09; C -1.58 -1.61 2.43; H 3.24 0.63 0.62; Si -2.87 1.82 -1.08; N -1.01 -3.41 -0.31; Si 1.07 -1.62 -3.01"}, "cell 3": {"from_its_crystal_eV": 4.4, "charge_correction_in_that_eV": 1.13, "film's_bonds_changed": {"broken": {"Si–H": 1}, "made": {"Si–N": 1}}, "neighbours_Å": "H 1.77, N 2.52, N 2.54", "guest's_Bader_charge_e": 0.95, "cell's_moment_μB": 1.0, "guest's_Hirshfeld_moment_μB": 0.67, "highest_filled_level": {"over_the_film's_valence_edge_eV": -0.7, "share_on_the_guest": 0.5}, "lowest_empty_level": {"over_the_film's_valence_edge_eV": 0.76, "share_on_the_guest": 0.49}, "atoms_within_3.6_Å_of_the_guest_xyz": "H 0.73 1.44 0.74; N 2.25 -0.46 -1.03; N -1.01 -0.16 2.33; H -1.11 -2.33 0.95; H -1.97 0.06 2.09; H 2.41 0.14 1.86; H -0.66 -1.77 -2.45; H -3.06 0.24 0.60; Si -0.86 -1.93 2.36; H 2.29 2.07 1.22; Si 2.21 0.50 -2.46; H -0.45 2.77 -1.83; H 0.45 3.37 -0.44; C 3.11 -0.66 1.62"}, "cell 4": {"from_its_crystal_eV": 4.33, "charge_correction_in_that_eV": 1.17, "film's_bonds_changed": "none", "neighbours_Å": "N 2.28, N 2.53, N 2.56", "guest's_Bader_charge_e": 1.2, "cell's_moment_μB": 1.0, "guest's_Hirshfeld_moment_μB": 0.69, "highest_filled_level": {"over_the_film's_valence_edge_eV": -1.37, "share_on_the_guest": 0.49}, "lowest_empty_level": {"over_the_film's_valence_edge_eV": 0.14, "share_on_the_guest": 0.54}, "atoms_within_3.6_Å_of_the_guest_xyz": "N -2.27 -0.26 0.00; N -0.84 -2.11 1.11; N -0.59 2.03 -1.43; H 2.12 -1.65 0.47; H 1.83 -1.04 2.09; H -0.30 -2.89 0.71; H 0.22 2.64 -1.38; H 0.14 2.05 2.23; H -1.36 -1.23 -2.44; Si -2.45 -2.04 0.36; H 2.52 -1.51 -1.39; Si -0.65 1.15 -2.98; N 0.24 -0.36 3.24; Si -2.92 0.85 1.22; H 1.64 0.25 -2.83; C -1.79 -0.28 -2.75; C 2.48 -1.67 1.50; H -1.56 2.65 1.32; N -2.31 2.36 0.71; Si -3.07 0.24 -1.54; Si -0.38 -1.97 2.85; Si -0.52 1.20 3.27"}}}, "+3": {"mean_from_its_crystal_eV": {"r²SCAN": 7.0, "r²SCAN+rVV10": 6.69, "PBEsol": 6.32}, "mean_from_the_free_atom_eV": {"r²SCAN": 4.72, "r²SCAN+rVV10": 4.14, "PBEsol": 3.42, "HSE06": 4.33, "DD-PBE0": 4.29}, "r²SCAN_lowest_sites": {"cell 1": {"from_its_crystal_eV": 7.13, "charge_correction_in_that_eV": 2.39, "film's_bonds_changed": {"broken": {"Si–C": 1}, "made": {"Si–N": 1}}, "neighbours_Å": "C 2.27, N 2.28, N 2.40", "guest's_Bader_charge_e": 1.46, "cell's_moment_μB": 0, "lowest_empty_level": {"over_the_film's_valence_edge_eV": -0.02, "share_on_the_guest": 0.48}, "atoms_within_3.6_Å_of_the_guest_xyz": "C -0.90 -1.72 1.18; N 1.68 -1.44 0.53; N -1.23 -1.41 -1.49; H -2.15 -1.01 -1.24; H 2.34 1.35 -0.59; H -1.81 -1.53 1.73; Si 0.71 -2.10 1.97; H -0.76 1.73 -2.28; H 1.30 1.70 2.18; Si -1.16 -2.84 -0.29; C -1.50 1.13 -2.80; Si -1.06 -0.66 -3.15; C 2.67 2.22 -0.04; Si 1.87 -2.86 -0.69; N 2.44 0.49 -2.45; H -2.44 1.16 -2.24; H 1.47 -0.14 3.24"}, "cell 2": {"from_its_crystal_eV": 6.29, "charge_correction_in_that_eV": 2.45, "film's_bonds_changed": {"broken": {"Si–C": 1, "C–H": 1}, "made": {"Si–N": 1, "N–H": 1}}, "neighbours_Å": "C 2.29, C 2.42, N 2.69", "guest's_Bader_charge_e": 1.32, "cell's_moment_μB": 0, "lowest_empty_level": {"over_the_film's_valence_edge_eV": 0.36, "share_on_the_guest": 0.41}, "atoms_within_3.6_Å_of_the_guest_xyz": "C -1.24 -1.05 1.62; C -1.73 1.69 -0.14; H 0.75 2.45 0.15; N 1.74 0.23 2.04; H 2.50 -0.04 1.40; N -2.43 -0.99 -1.17; H 2.24 -0.75 -1.73; Si -0.61 2.77 0.77; H 1.13 1.92 -2.06; Si -2.74 -1.21 0.56; Si -0.99 0.36 2.90; N -0.14 -0.69 -3.07; N -0.56 2.06 2.36; Si -1.30 -1.82 -2.27; N -0.60 -2.97 -1.13; H 2.58 -2.40 0.30"}, "cell 3": {"from_its_crystal_eV": 7.22, "charge_correction_in_that_eV": 2.73, "film's_bonds_changed": {"broken": {"Si–H": 1}, "made": {"Si–N": 1}}, "neighbours_Å": "H 1.75, N 2.37, N 2.50", "guest's_Bader_charge_e": 1.43, "cell's_moment_μB": 0, "lowest_empty_level": {"over_the_film's_valence_edge_eV": -0.64, "share_on_the_guest": 0.46}, "atoms_within_3.6_Å_of_the_guest_xyz": "H 0.84 1.20 0.97; N 2.05 -0.89 -0.77; N -0.81 -0.59 2.29; H -1.78 -0.36 2.02; H -0.58 2.36 -1.64; H -0.86 -2.69 0.90; H 0.33 3.00 -0.22; H 2.23 -0.32 2.05; Si 2.09 0.06 -2.28; N 2.17 1.59 -1.62; H -0.78 -2.17 -2.26; H 2.41 1.65 1.59; H -3.26 -0.36 0.84; N 0.78 -0.31 -3.32; C -0.25 3.26 -1.10; Si -0.80 -2.39 2.36; H 0.24 2.39 2.65"}, "cell 4": {"from_its_crystal_eV": 7.35, "charge_correction_in_that_eV": 2.64, "film's_bonds_changed": "none", "neighbours_Å": "N 2.24, N 2.46, N 2.51, N 2.63", "guest's_Bader_charge_e": 1.67, "cell's_moment_μB": 0, "lowest_empty_level": {"over_the_film's_valence_edge_eV": -0.65, "share_on_the_guest": 0.45}, "atoms_within_3.6_Å_of_the_guest_xyz": "N -2.12 -0.67 -0.23; N -1.71 1.73 0.40; N -0.30 1.72 -1.80; N 0.33 -0.66 2.53; H 0.34 1.74 2.00; H 1.98 -1.74 0.66; N -0.70 -2.60 0.75; H 1.34 -0.56 2.50; Si -2.77 0.43 1.00; H -1.45 2.37 1.15; H 0.51 2.34 -1.82; Si -0.39 0.89 3.01; Si -1.79 2.52 -1.17; H -1.15 -1.61 -2.66; H -0.15 -3.35 0.32; Si -2.30 -2.47 0.05; Si -2.88 -0.12 -1.79; Si -0.42 0.76 -3.29; Si -0.23 -2.39 2.44; C -1.57 -0.65 -2.98; C -2.20 0.46 2.69; H 1.83 -0.16 -3.07; H 2.67 -1.84 -1.53"}}}}, "doubts": ["Some of these results are doubtful; see the notes after them."], "notes_on_the_results": {"doubts": ["At charge 0 in cell 4, the film ends 0.07 eV lower in r²SCAN once the guest is taken out again, and that gain isn't counted.", "At charge +1 in cell 4, the film ends 0.07 eV lower in r²SCAN once the guest is taken out again, and that gain isn't counted.", "At charge +2 in cell 4, the film ends 0.07 eV lower in r²SCAN once the guest is taken out again, and that gain isn't counted.", "At charge +3 in cell 4, the film ends 0.07 eV lower in r²SCAN once the guest is taken out again, and that gain isn't counted."]}, "run_times": ["the guest's starting places, by geometry alone, 4 runs: 18 to 19 s each on 4 vCPUs (Intel Xeon).", "relaxations with a learned potential, and not DFT, 40 runs (141 atoms): 4 to 34 s each on one shared H100.", "relaxations at each charge, in r²SCAN at the searches' cutoff, in our DFT code, 4 runs (141 atoms): 2,024 to 2,858 s each on 8 vCPUs (AMD EPYC).", "single points in r²SCAN, then r²SCAN+rVV10, then PBEsol, with the search for lower states, in our DFT code, 24 runs (140 to 141 atoms): 51 to 448 s each on 8 vCPUs (AMD EPYC, Intel Xeon).", "single points in HSE06, then DD-PBE0, with the search for lower states, in our DFT code, 4 runs (140 atoms): 12 to 20 s each on one H200.", "relaxations at each charge, in r²SCAN at the searches' cutoff, in our DFT code, 2 runs (141 atoms): 738 to 1,342 s each on 4 vCPUs (Intel Xeon).", "single points in HSE06, then DD-PBE0, with the search for lower states, in our DFT code, 20 runs (141 atoms): 17 to 59 s each on one H100.", "relaxations of the film with the guest taken out, in r²SCAN at the searches' cutoff, in our DFT code, 4 runs (140 atoms): 299 to 497 s each on 4 vCPUs (AMD EPYC).", "single points in r²SCAN, with the search for lower states, in our DFT code, 4 runs (140 atoms): 72 to 321 s each on 8 vCPUs (AMD EPYC, Intel Xeon).", "the free atom in r²SCAN, in our DFT code (1 atoms): 50 s on 8 vCPUs (AMD EPYC).", "the free atom in r²SCAN+rVV10, in our DFT code (1 atoms): 84 s on 8 vCPUs (AMD EPYC).", "the free atom in PBEsol, in our DFT code (1 atoms): 26 s on 8 vCPUs (AMD EPYC).", "the free atom in HSE06, in our DFT code (1 atoms): 40 s on 8 vCPUs (AMD EPYC).", "the free atom in DD-PBE0, in our DFT code (1 atoms): 35 s on 8 vCPUs (AMD EPYC).", "the guest's own crystal, relaxed in r²SCAN, in our DFT code (2 atoms): 26 s on 8 vCPUs (AMD EPYC).", "the guest's own crystal, relaxed in r²SCAN+rVV10, in our DFT code (2 atoms): 35 s on 8 vCPUs (AMD EPYC).", "the guest's own crystal, relaxed in PBEsol, in our DFT code (2 atoms): 16 s on 8 vCPUs (AMD EPYC)."]}